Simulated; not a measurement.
{"formula": "MgIr3Si7", "space_group": "R-3c", "property": "pair of antisites", "of": {"defect": "Ir and Si on each other's sites", "charge": 0}, "method": {"name": "r²SCAN supercell, relaxed in a fixed cell", "program": "dft", "known_error": "It wasn't checked against measurement; in our tests larger cells changed it by up to 0.52 eV, and may change it by more where the two atoms aren't neighbours or leave their sites."}, "notes": ["Two nearby atoms of unlike elements, from among Ir, Mg and Si, were exchanged in a supercell of 88 atoms that repeats every 10.9 Å, and all atoms were relaxed in the fixed cell.", "An element's sites are numbered in the order in which the structure lists them.", "The values leave out spin–orbit coupling."], "values": {"energy_to_exchange_two_nearby_atoms_eV": 2.32}, "structure": {"cell": {"a": 7.533, "c": 19.867}, "sites": [["Mg", "6b", 0, 0, 0], ["Ir", "18e", 0.3242, 0, 0.25], ["Si", "6a", 0, 0, 0.25], ["Si", "36f", 0.0121, 0.2009, 0.1373]], "relaxed_in": "r²SCAN", "starting_structure": "a measured one from the Crystallography Open Database"}, "ground_state": {"method": "r²SCAN", "program": "dft", "energy_above_hull_meV_per_atom": 1, "magnetic_order": "none"}, "notes_on_the_results": {"notes": ["The cheapest pair is Ir–Si2 (2.42 Å), whose exchange takes 2.32 eV.", "The mean distance to the atoms that were nearest to each site goes from 2.45 to 2.53 Å with Si on Ir's site (6 Si and 1 Ir, which end at 2.30 to 3.19 Å) and from 2.52 to 2.66 Å with Ir on Si2's site (4 Si and 2 Ir, which end at 2.30 to 3.06 Å). Those atoms are each site's nearest before the swap, and needn't be so afterwards. The only distance that shortens by 0.4 Å or more, to under 3.6 Å, is Ir–Si, from 3.32 to 2.62 Å. One Ir atom moves by 0.8 Å.", "A learned potential (PET-OMat) gave DFT its first guesses, and found no other low minimum by pushing the atoms around this pair, leaving aside any in which it goes back. Also relaxed: Mg–Si2 (3.16 Å) from its first guess, 0.06 eV higher; Mg–Si2 (3.10 Å) from its first guess, 0.24 eV higher; Mg–Si2 (3.10 Å) from a pushed guess, 0.29 eV higher; Mg–Si2 (3.16 Å) from a pushed guess, 0.30 eV higher; Ir–Si2 (2.50 Å), 0.46 eV higher; Ir–Si2 (2.44 Å), 0.67 eV higher; Mg–Si1 (4.65 Å), 0.91 eV higher; Mg–Si1 (4.97 Å), 1.58 eV higher. Part of that comparison is only on the relaxation's coarser k-points. Further pairs were relaxed only with that potential, which puts Ir–Si1 (2.44 Å) and Ir–Mg (3.04 Å) higher, though it can misrank them."]}, "run_times": {"this_property": ["The learned potential PET-OMat, relaxations of a supercell with an antisite pair (88 atoms, 9 defect positions): 53 s on 16 vCPUs (AMD EPYC).", "r²SCAN relaxation in a fixed cell, 10 runs (88 atoms, 3×3×3 k-mesh): from 74 s (7 steps) to 3.0 min (8 steps) on 16 vCPUs (AMD EPYC), summing to 24 min.", "r²SCAN single point, 21 runs: from 14 s (22 atoms, 448 k-points) to 4.6 min (88 atoms, 112 k-points) on 16 vCPUs (AMD EPYC), summing to 63 min.", "r²SCAN single point (22 atoms, 108 k-points): 9 s on 4 vCPUs (AMD EPYC).", "Together these used 24 vCPU-hours.", "Its runs, timed or not, include those on the perfect crystal."]}}